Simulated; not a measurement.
{"material": "amorphous Hf₅₃Sr₃₀Sc₁₇ oxide", "family": "amorphous high-κ oxides", "design": {"base": "Hf", "second": "Sr", "second_percent": 30, "third": "Sc", "third_percent": 17, "fourth": null, "fourth_percent": 0, "nitrogen": 0}, "nominal_atomic_percent": {"Hf": 20.27, "O": 61.76, "Sc": 6.5, "Sr": 11.47}, "method": "One cell of this glass, which learned potentials quenched from the melt and DFT then relaxed. One cell's values scatter about the glass's. Springs kept the hot anions from pairing. So fast a quench leaves more disorder than a real glass has, and the composition may really crystallise or unmix. VASP then calculated the cells in r²SCAN+rVV10 at one k-point, without spin. A cell counts as relaxed if no force is over 0.15 eV/Å. A learned potential proposes how the ions follow a strain or a field, and directions in which it slides are pinned. That can leave one cell's modulus a fifth too high. The moduli are Voigt's averages, an upper bound. Neighbours are counted within 1.32 times the cation's usual distance to its three nearest anions, and their means are over the cations. The mean bond length averages each kind of bond's median. The formation energy is from the elements' crystals and molecules, whose runs had their own cutoff and k-meshes, with no correction. The electrons' responses are plain r²SCAN's. The spectrum is of independent electrons on a finer mesh, with the empty bands raised by HSE06's shift. Tauc's line is fitted where α is 30,000 to 200,000 per cm, and no gap is given where it ends well below the cells' lowest transitions. The index is at 633 nm, from ε∞ in a finite field, with that spectrum's dispersion.", "check_against_measurements": {"summary": "Against measurements on dense films and bulk glasses of oxides and oxynitrides, this method's mean error, and its root-mean-square error in a change, were: density 1% low and 5% (45 cases); Young's modulus 18% low and 21% (29 cases); index 1% high and 3% (34 cases); dielectric constant κ 3% low and 37% (76 cases); Tauc gap 13% low and 23% (31 cases, and 1 with no value). Over amorphous materials of all sorts, they were 1% high and 2% for 50 bond lengths, and 1% high and 13% for 53 coordination numbers. No formation energy or thermal conductivity was compared.", "properties": {"density": {"bar": "met", "least_change_taken_as_resolved": "12%"}, "Young's modulus": {"bar": "missed, with an error in a change of 21% (23% among films), against a bar of 11% and 64% for predicting no change", "least_change_taken_as_resolved": "26%"}, "refractive index": {"bar": "missed, with an error in a change of 4.1% among films, against a bar of 3.5% and 19% for predicting no change", "least_change_taken_as_resolved": "7%"}, "dielectric constant κ": {"bar": "missed, with an error in a change of 37% (45% among films), against a bar of 15% and 90% for predicting no change", "least_change_taken_as_resolved": "57%"}, "Tauc gap": {"bar": "missed, with an error in a change of 23%, against a bar of 9% and 39% for predicting no change", "least_change_taken_as_resolved": "26%"}, "mean bond length": {"bar": "missed, with an error in a change of 2.7% among films, against a bar of 2% and 22% for predicting no change", "least_change_taken_as_resolved": "4%"}, "mean coordination number": {"bar": "missed, with an error in a change of 13% (15% among films), against a bar of 10% and 69% for predicting no change", "least_change_taken_as_resolved": "17%"}}}, "atoms_in_the_cell": {"Hf": 20, "O": 63, "Sc": 8, "Sr": 11}, "density_g_per_cm3": 6.892, "youngs_modulus_gpa": 117.448, "mean_coordination": 6.154, "mean_bond_length_angstrom": 2.237, "formation_energy_ev_per_atom": -3.645, "static_dielectric_constant": 18.51, "refractive_index": 1.976, "tauc_gap_ev": 5.591, "bulk_modulus_gpa": 97.215, "shear_modulus_gpa": 45.219, "electronic_dielectric_constant": 3.793, "hse06_gap_between_levels_at_gamma_ev": 5.075, "failures": [], "structure_from_the_learned_potential": {"cubic_cell_side_angstrom": 11.259, "positions_angstrom": {"Hf": [[9.816, 2.463, 8.824], [1.18, 1.023, 10.683], [0.311, 3.764, 4.627], [5.728, 4.351, 4.014], [0.455, 9.888, 5.473], [1.769, 2.057, 7.401], [10.345, 5.154, 7.477], [2.257, 3.812, 2.014], [7.379, 4.722, 9.257], [9.577, 6.867, 4.499], [4.891, 7.362, 4.272], [7.922, 9.938, 11.189], [3.239, 2.186, 4.61], [10.866, 10.336, 8.592], [10.108, 1.183, 5.878], [7.703, 10.753, 7.542], [3.543, 3.433, 9.958], [8.416, 3.337, 3.021], [1.349, 7.718, 8.764], [7.014, 7.261, 6.5]], "O": [[7.821, 7.88, 4.692], [10.256, 10.981, 4.376], [6.509, 6.367, 8.377], [5.939, 5.811, 5.457], [3.351, 1.218, 6.44], [1.934, 3.173, 0.109], [8.699, 1.379, 7.384], [8.146, 2.798, 10.106], [2.225, 8.562, 1.439], [6.129, 0.38, 8.498], [8.702, 5.288, 3.526], [1.556, 2.409, 3.395], [0.987, 6.915, 10.616], [1.555, 0.325, 1.241], [8.604, 3.967, 7.775], [11.028, 3.97, 9.066], [7.173, 9.245, 1.717], [4.863, 2.477, 11.136], [5.656, 6.126, 2.837], [5.745, 3.484, 8.821], [8.063, 1.358, 2.497], [1.215, 9.462, 7.423], [5.283, 8.268, 6.055], [4.818, 7.231, 0.617], [6.059, 9.036, 10.426], [4.275, 10.653, 0.891], [6.691, 5.621, 10.98], [3.921, 0.61, 3.608], [9.903, 10.474, 6.793], [10.01, 2.518, 4.273], [6.587, 3.852, 2.107], [11.072, 8.096, 5.131], [2.702, 1.379, 9.376], [6.895, 11.104, 5.77], [10.88, 3.003, 6.74], [9.634, 3.26, 1.428], [9.481, 10.82, 0.913], [3.343, 7.924, 9.448], [3.995, 5.306, 10.395], [9.209, 5.789, 9.47], [0.986, 10.346, 10.119], [8.95, 10.524, 9.355], [2.686, 3.665, 8.206], [10.796, 5.387, 5.433], [2.992, 5.579, 1.593], [1.884, 9.827, 4.13], [4.574, 9.061, 3.256], [0.183, 1.095, 8.483], [7.055, 0.571, 0.028], [10.119, 7.505, 2.66], [8.816, 8.143, 10.986], [0.798, 0.802, 5.916], [4.045, 3.419, 2.91], [0.969, 6.18, 7.694], [10.681, 8.355, 8.974], [7.142, 3.141, 4.626], [1.945, 3.458, 5.726], [8.994, 6.639, 6.863], [10.561, 1.734, 10.727], [3.231, 6.535, 4.651], [0.736, 4.79, 2.9], [4.592, 3.444, 5.417], [7.547, 8.779, 7.771]], "Sc": [[5.271, 9.03, 1.304], [5.353, 7.179, 9.935], [2.79, 7.056, 0.234], [8.796, 1.556, 0.571], [2.842, 10.383, 2.358], [8.835, 7.677, 9.041], [5.174, 5.182, 1.031], [6.319, 1.811, 9.913]], "Sr": [[3.416, 5.296, 6.686], [10.944, 0.99, 2.541], [4.399, 10.43, 5.504], [8.053, 10.25, 3.721], [6.364, 2.337, 6.673], [4.046, 10.434, 9.714], [5.561, 1.402, 1.917], [7.947, 6.803, 1.665], [1.394, 7.246, 3.376], [11.087, 8.877, 0.646], [10.857, 4.842, 11.226]]}}, "structure_relaxed_by_dft": {"cubic_cell_side_angstrom": 11.245, "positions_angstrom": {"Hf": [[9.793, 2.453, 8.824], [1.197, 1.064, 10.665], [0.322, 3.754, 4.605], [5.733, 4.346, 4.011], [0.446, 9.885, 5.476], [1.778, 2.059, 7.395], [10.33, 5.124, 7.444], [2.255, 3.788, 1.997], [7.367, 4.706, 9.247], [9.554, 6.854, 4.506], [4.894, 7.352, 4.269], [7.899, 9.919, 11.172], [3.237, 2.199, 4.602], [10.872, 10.337, 8.598], [10.087, 1.195, 5.871], [7.714, 10.734, 7.547], [3.582, 3.439, 9.907], [8.408, 3.331, 3.021], [1.347, 7.703, 8.741], [7.005, 7.255, 6.493]], "O": [[7.792, 7.869, 4.675], [10.237, 10.97, 4.384], [6.491, 6.334, 8.347], [5.933, 5.809, 5.452], [3.362, 1.224, 6.428], [1.939, 3.153, 0.091], [8.686, 1.379, 7.383], [8.11, 2.796, 10.095], [2.236, 8.554, 1.439], [6.132, 0.374, 8.5], [8.656, 5.281, 3.545], [1.547, 2.401, 3.386], [0.989, 6.907, 10.596], [1.56, 0.351, 1.239], [8.581, 3.948, 7.759], [11.002, 3.963, 9.052], [7.159, 9.231, 1.713], [4.868, 2.523, 11.173], [5.644, 6.117, 2.828], [5.675, 3.473, 8.824], [8.062, 1.35, 2.499], [1.211, 9.447, 7.419], [5.27, 8.258, 6.06], [4.816, 7.219, 0.608], [6.054, 9.027, 10.413], [4.271, 10.655, 0.881], [6.678, 5.603, 10.957], [3.916, 0.608, 3.608], [9.892, 10.472, 6.804], [9.996, 2.521, 4.259], [6.585, 3.844, 2.104], [11.049, 8.093, 5.121], [2.732, 1.39, 9.342], [6.904, 11.081, 5.77], [10.865, 3.003, 6.723], [9.612, 3.264, 1.414], [9.462, 10.793, 0.924], [3.341, 7.903, 9.42], [3.991, 5.319, 10.361], [9.18, 5.764, 9.457], [1.012, 10.356, 10.115], [8.95, 10.538, 9.357], [2.654, 3.687, 8.192], [10.778, 5.375, 5.408], [3.006, 5.545, 1.562], [1.871, 9.829, 4.12], [4.58, 9.054, 3.252], [0.198, 1.11, 8.482], [7.037, 0.567, 0.041], [10.113, 7.474, 2.653], [8.802, 8.124, 10.97], [0.794, 0.798, 5.92], [4.038, 3.417, 2.918], [0.942, 6.168, 7.675], [10.676, 8.358, 8.992], [7.129, 3.105, 4.619], [1.949, 3.453, 5.718], [8.982, 6.618, 6.839], [10.541, 1.718, 10.715], [3.227, 6.527, 4.651], [0.748, 4.787, 2.882], [4.595, 3.451, 5.422], [7.555, 8.758, 7.776]], "Sc": [[5.256, 9.018, 1.296], [5.343, 7.157, 9.909], [2.791, 7.04, 0.228], [8.782, 1.549, 0.569], [2.834, 10.383, 2.344], [8.839, 7.656, 9.027], [5.168, 5.144, 1.027], [6.293, 1.805, 9.925]], "Sr": [[3.45, 5.305, 6.696], [10.922, 0.966, 2.536], [4.391, 10.419, 5.498], [8.042, 10.237, 3.706], [6.339, 2.315, 6.672], [4.022, 10.413, 9.693], [5.561, 1.39, 1.937], [7.931, 6.799, 1.666], [1.387, 7.245, 3.374], [11.073, 8.863, 0.629], [10.844, 4.864, 11.211]]}}, "run_times": ["melt and quench on the learned potential PET-MAD-S 1.6 (with VASP's single points, to correct its pressure), 6 runs (97 to 102 atoms): 6,311 to 14,009 s each on 4 vCPUs (AMD EPYC).", "r²SCAN+rVV10 relaxation in VASP, 6 runs (97 to 102 atoms): 407 to 1,827 s each on 16 vCPUs (AMD EPYC).", "r²SCAN response to a field in VASP, 4 runs (97 to 102 atoms): 1,240 to 2,580 s each on 16 vCPUs (AMD EPYC, Intel Xeon).", "r²SCAN+rVV10 force constants in VASP, 4 runs (97 to 102 atoms): 781 to 2,306 s each on 16 vCPUs (AMD EPYC, Intel Xeon).", "r²SCAN+rVV10 elastic constants in VASP, 6 runs (97 to 102 atoms): 1,063 to 1,989 s each on 16 vCPUs (AMD EPYC, Intel Xeon).", "HSE06 levels in VASP, 4 runs (97 to 102 atoms): 262 to 451 s each on 16 vCPUs (AMD EPYC, Intel Xeon).", "r²SCAN optical spectrum in VASP, 4 runs (97 to 102 atoms): 1,198 to 1,616 s each on 16 vCPUs (AMD EPYC)."]}